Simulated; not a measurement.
{"formula": "TlNpNbO6", "space_group": "P-31c", "property": "Mössbauer parameters", "of": {"nucleus": "237Np"}, "method": {"name": "r²SCAN", "program": "dft", "known_error": "In our tests its isomer shifts missed 6 measured ones by 6 mm/s on average, of a range of 92."}, "notes": ["The parameters are for atoms at rest. They are calculated with harder PAW data than usual. Velocities are for the γ ray of 59.54 keV. They are calculated without the U, on the structure and in the magnetic order that r²SCAN+U gave. The coupling is eQVzz, for the ground level's tabulated quadrupole moment Q of +3886 mb (Stone, IAEA, INDC(NDS)-0833, 2021).", "The isomer shift is against NpAl₂, from the density at the nucleus by a straight line that is fitted to the measured shifts of 6 sites. So few sites, of which only one is in a metal, make the known error itself unsure. The one of Np(VI) was missed by 16 mm/s when it was left out of the fit. We haven't compared this nucleus's calculated couplings with measured ones.", "Spin–orbit coupling is left out, which can move the gradients at and beside Tl and Np. In our tests it moved some heavy elements' by next to nothing, and Bi's in Bi₂Se₃ by over half.", "The gradients are those of the magnetic state, whose order, uneven filling of the orbitals or slight distortion can give a site a gradient or an asymmetry that the structure's symmetry forbids.", "The remaining notes are on the crystal's structure and ground state.", "The ground state's moments on neptunium are the spins alone, without the orbital moments that spin–orbit coupling brings. The real moments on neptunium, and their order, may be quite different, or they may vanish.", "With spin–orbit coupling a gap in r²SCAN+U is usually too narrow, so it needn't be nearer the real one than the gap without.", "r²SCAN+U can choose the wrong magnetic order, or give one to a crystal that really has none."], "caution": "The crystal's structure or ground state is in some doubt; see the notes after the results.", "structure": {"cell": {"a": 5.532, "c": 11.975}, "sites": [["Tl", "2b", 0, 0, 0], ["Np", "2c", "1/3", "2/3", 0.25], ["Nb", "2d", "2/3", "1/3", 0.25], ["O", "12i", 0.0092, 0.3895, 0.6596]], "relaxed_in": "r²SCAN+U (U = 1 eV on Np)", "starting_structure": "a calculated one from the Alexandria database"}, "values": {"sites": {"Np": {"isomer_shift_mm_per_s": -57, "quadrupole_coupling_mm_per_s": null}}}, "ground_state": {"method": "r²SCAN+U", "program": "dft", "energy_above_hull_meV_per_atom": 81, "magnetic_order": "ferromagnetic", "kind_of_order_is_decided_in_this_method": false}, "notes_on_the_results": {"notes": ["At Np the calculation gives a quadrupole coupling eQVzz of +67.33 mm/s, from Vzz = +34.4 along c and η = 0, with Vzz in 10²¹ V/m².", "No quadrupole coupling is given as a value, since the f shell may be partly filled, and this calculation can't be relied on for which of its orbitals are filled.", "No hyperfine field is given, since at Np it usually comes mostly from the 5f electrons' orbital moment, which needs spin–orbit coupling.", "The remaining notes are on the crystal's structure and ground state.", "The magnetic order is undecided, since the lowest states are too close to rank with confidence.", "The gap depends on the order: in r²SCAN+U and on the same k-points, another state, with opposed spins and no net moment, has a gap that is 0.11 eV wider.", "The electrons with a U may settle in several states, and this is the lowest that a search found in this cell."]}, "run_times": {"this_property": ["r²SCAN single point (18 atoms, 32 k-points, spin-polarised): 34 s on 4 vCPUs (Intel Xeon).", "r²SCAN single point (18 atoms, 150 k-points, spin-polarised): 28 s on 16 vCPUs (Intel Xeon).", "r²SCAN single point with electric field gradients (18 atoms, 150 k-points, spin-polarised, 800 eV cutoff): 89 s on 16 vCPUs (Intel Xeon).", "Together these used 33 vCPU-minutes."]}}